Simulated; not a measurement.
{"formula": "La4InSbN", "space_group": "Cmcm", "property": "orbital make-up of the electronic states", "method": {"name": "r²SCAN+rVV10, with Löwdin's projections of the states", "program": "our DFT code", "known_error": "In our tests on 61 crystals, our DFT code and VASP agreed within 0.05 eV on a centre and 1 point on a share nine times in ten, but another choice of orbitals often changes a share by 10 to 60% of itself, and typically moves a centre by 0.1 eV, or by 0.3 for an early metal's d and 0.7 for a metal's p."}, "notes": ["Our DFT code projects the states on free atoms' orbitals, made orthogonal by Löwdin's method, and our own script averages over energy, so counts and shares are approximate.", "A shell's centre is the mean energy of the middle 80% of its filled states, over all its element's atoms, and its marks are the means around their 10% and 90% points. Its count includes its share of the bonds, so a formally empty shell has one too.", "What a shell has below the lowest energy that is counted, as in the 2s bands of N, O and F, is left out, so its count can be short.", "Energies are from the Fermi level, and states are counted down to −12 eV, or −17 for In 5s and Sb 5s. A shell may have gaps between its marks, so its centre is a mean and needn't be a level. Weight in a distant band can pull a mark far out, and the centre too.", "Densities of states are of both spins, and are converged to about 5%, except beside narrow peaks and in dips. Those at the Fermi level are averaged over about 0.1 eV, so beside a steep edge they take in its tail.", "The rest of the states lies in shells that aren't named, such as most elements' outer s, or in no orbital, as between the atoms. Most metals' empty p shells aren't projected on, so their neighbours' counts and shares take in part of that weight.", "The d shell of La is wide enough to take in part of the neighbours' states, so its weight in the filled states and at the Fermi level can be too high.", "The f shell of La is empty in the free atom, so its count is mixed in from other states, and its weight in the filled states and at the Fermi level depends much on the projection.", "These states are calculated without spin–orbit coupling, which would split In 5p and Sb 5p."], "caution": "The crystal's structure or ground state is in some doubt; see the notes after the results.", "structure": {"cell": {"a": 7.006, "b": 16.925, "c": 7.023}, "sites": [["La", "4c", 0, 0.0835, 0.25], ["La", "4c", 0, 0.4159, 0.25], ["La", "8d", 0.25, 0.25, 0], ["In", "4c", 0, 0.611, 0.25], ["Sb", "4c", 0, 0.8899, 0.25], ["N", "4c", 0, 0.2644, 0.25]], "relaxed_in": "r²SCAN+rVV10", "starting_structure": "a calculated one from the Alexandria database"}, "values": {"filled_shells": {"La 5d": {"electrons_per_atom": 1.9, "centre_eV": -2.05, "lower_mark_eV": -4.9, "upper_mark_eV": -0.3}, "La 4f": {"electrons_per_atom": 0.2, "centre_eV": -1.92, "lower_mark_eV": -3.8, "upper_mark_eV": -0.2}, "In 5s": {"electrons_per_atom": 1.2, "centre_eV": -5.29, "lower_mark_eV": -5.7, "upper_mark_eV": -4.2}, "In 5p": {"electrons_per_atom": 2.3, "centre_eV": -1.1, "lower_mark_eV": -2.1, "upper_mark_eV": -0.4}, "Sb 5s": {"electrons_per_atom": 1.5, "centre_eV": -9.35, "lower_mark_eV": -9.6, "upper_mark_eV": -9.2}, "Sb 5p": {"electrons_per_atom": 3.7, "centre_eV": -2.61, "lower_mark_eV": -3.3, "upper_mark_eV": -1.9}, "N 2p": {"electrons_per_atom": 3.9, "centre_eV": -3.2, "lower_mark_eV": -4.1, "upper_mark_eV": -2.0}}, "states_at_the_fermi_level_per_eV_per_atom": 0.68, "mean_states_per_eV_per_atom_in_ranges_from_the_fermi_level": {"−1.5 to 0 eV": 0.58, "−0.3 to 0 eV": 0.53, "0 to 0.3 eV": 0.84, "0 to 1.5 eV": 1.33}, "shares_at_the_fermi_level_percent": {"La 5d": 70, "In 5p": 13, "La 4f": 9, "Sb 5p": 2, "N 2p": 1, "the rest": 5}, "states_at_the_fermi_level_per_eV_per_atom_of_its_element": {"La 5d": 0.83, "La 4f": 0.1, "In 5s": 0.02, "In 5p": 0.59, "Sb 5s": 0.008, "Sb 5p": 0.089, "N 2p": 0.062}}, "ground_state": {"method": "r²SCAN+rVV10", "program": "our DFT code", "energy_above_hull_meV_per_atom": 106, "magnetic_order": "ferromagnetic", "kind_of_order_is_decided_in_this_method": false}, "notes_on_the_results": {"notes": ["Within 1.5 eV of the Fermi level the density of states, per eV and atom and averaged over about 0.1 eV, is highest (4.44) at the upper end of that range. Within 1.5 eV of the Fermi level it is lowest (0.36) at −0.45 eV.", "The remaining notes are on the crystal's structure and ground state.", "The magnetic order is undecided, since a rougher run with opposed spins, which are slight within the atomic spheres, ended near or below parallel spins and wasn't followed up. DFT often gives a metal weak moments that the real one lacks, so this one's may not be real."]}, "run_times": {"this_property": ["Our DFT code, r²SCAN+rVV10 single point with density of states (14 atoms, 180 k-points, 10×10×10 k-mesh for the density of states, spin-polarised): 1.7 min on 16 vCPUs (AMD EPYC)."]}}